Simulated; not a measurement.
{"formula": "Pr7Co6Al7", "space_group": "P4/mbm", "property": "orbital make-up of the electronic states", "method": {"name": "r²SCAN, with Löwdin's projections of the states", "program": "our DFT code", "known_error": "In our tests on 61 crystals, our DFT code and VASP agreed within 0.05 eV on a centre and 1 point on a share nine times in ten, but another choice of orbitals often changes a share by 10 to 60% of itself, and typically moves a centre by 0.1 eV, or by 0.3 for an early metal's d and 0.7 for a metal's p."}, "notes": ["Our DFT code projects the states on free atoms' orbitals, made orthogonal by Löwdin's method, and our own script averages over energy, so counts and shares are approximate.", "A shell's centre is the mean energy of the middle 80% of its filled states, over all its element's atoms, and its marks are the means around their 10% and 90% points. Its count includes its share of the bonds, so a formally empty shell has one too.", "Energies are from the Fermi level, and states are counted down to −12 eV, or −17 for Pr 5d and Al 3p. A shell may have gaps between its marks, so its centre is a mean and needn't be a level. Weight in a distant band can pull a mark far out, and the centre too.", "Densities of states are of both spins, and are converged to about 5%, except beside narrow peaks and in dips. Those at the Fermi level are averaged over about 0.1 eV, so beside a steep edge they take in its tail.", "The rest of the states lies in shells that aren't named, such as most elements' outer s, or in no orbital, as between the atoms. Most metals' empty p shells aren't projected on, so their neighbours' counts and shares take in part of that weight.", "The d shell of Pr is wide enough to take in part of the neighbours' states, so its weight in the filled states and at the Fermi level can be too high.", "The remaining notes are on the crystal's structure and ground state.", "Pr is calculated as trivalent, with its 4f electrons held in the core, so their moment and levels are left out. Its PAW file is pslibrary's, regenerated with an added f projector that was set by agreement with VASP.", "r²SCAN puts the magnetic metals Cr, Fe and Co too low in energy beside many of their compounds, so one that has been made can seem unstable, most of all where that element is among its competing phases.", "r²SCAN can give a metal moments that are too large, or that the real one lacks, and can choose the wrong order."], "caution": "The crystal's structure or ground state is in some doubt; see the notes after the results.", "structure": {"cell": {"a": 13.943, "c": 4.213}, "sites": [["Pr", "2a", 0, 0, 0], ["Pr", "4h", 0.133, 0.633, 0.5], ["Pr", "8i", 0.0451, 0.2613, 0], ["Co", "4h", 0.4272, 0.9272, 0.5], ["Co", "8i", 0.169, 0.7879, 0], ["Al", "2d", 0, 0.5, 0], ["Al", "4h", 0.2876, 0.7876, 0.5], ["Al", "8j", 0.1017, 0.8602, 0.5]], "relaxed_in": "r²SCAN", "starting_structure": "a measured one from the Crystallography Open Database"}, "values": {"filled_shells": {"Pr 5d": {"electrons_per_atom": 2.4, "centre_eV": -2.04, "lower_mark_eV": -4.9, "upper_mark_eV": -0.5}, "Co 3d": {"electrons_per_atom": 7.9, "centre_eV": -1.69, "lower_mark_eV": -2.8, "upper_mark_eV": -0.6}, "Al 3p": {"electrons_per_atom": 2.2, "centre_eV": -2.24, "lower_mark_eV": -5.0, "upper_mark_eV": -0.5}}, "states_at_the_fermi_level_per_eV_per_atom": 0.45, "mean_states_per_eV_per_atom_in_ranges_from_the_fermi_level": {"−1.5 to 0 eV": 1.15, "−0.3 to 0 eV": 0.61, "0 to 0.3 eV": 0.52, "0 to 1.5 eV": 0.76}, "shares_at_the_fermi_level_percent": {"Pr 5d": 35, "Co 3d": 34, "Al 3p": 18, "the rest": 13}, "states_at_the_fermi_level_per_eV_per_atom_of_its_element": {"Pr 5d": 0.46, "Co 3d": 0.51, "Al 3p": 0.23}}, "ground_state": {"method": "r²SCAN", "program": "our DFT code", "energy_above_hull_meV_per_atom": 84, "magnetic_order_without_4f_moments": "antiferromagnetic"}, "notes_on_the_results": {"notes": ["Within 1.5 eV of the Fermi level the density of states, per eV and atom and averaged over about 0.1 eV, is highest (1.60) at −1.25 eV. It stays above half of that from −2.98 to −0.23 eV, which reaches beyond those 1.5 eV. Within 1.5 eV of the Fermi level it is lowest (0.45) at +0.05 eV.", "The remaining notes are on the crystal's structure and ground state.", "In its magnetic order, a distortion shifts atoms by up to 0.02 Å, which is averaged out in the structure that is given."]}, "run_times": {"this_property": ["Our DFT code, r²SCAN single point with density of states (80 atoms, 45 k-points, 200-point k-mesh for the density of states, spin-polarised): 1.7 h on 16 vCPUs (AMD EPYC)."]}}